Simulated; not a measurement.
{"formula": "Ta2Sb2S7", "space_group": "Imm2", "property": "electric field gradients and quadrupole couplings", "method": {"name": "r²SCAN+rVV10", "program": "dft", "known_error": "In our tests on 74 crystals, 83 quadrupole couplings of various elements lay typically 10% from the measured ones, and within 25% four times in five, though small ones can be far off."}, "notes": ["The gradients are for atoms at rest. Vzz is the tensor's principal value of largest size. A coupling is the size of eQVzz/h, for the isotope's tabulated quadrupole moment Q (Stone, IAEA, INDC(NDS)-0833, 2021). A site's number counts its element's sites in the structure's order.", "Spin–orbit coupling is left out, which can move the gradients at and beside Ta and Sb. In our tests it moved some heavy elements' by next to nothing, and Bi's in Bi₂Se₃ by over half."], "caution": "Some of these results are doubtful; see the notes after them.", "structure": {"cell": {"a": 3.467, "b": 13.276, "c": 12.176}, "sites": [["Ta", "2a", 0, 0, 0], ["Ta", "2b", 0, 0.5, 0.2583], ["Sb", "4d", 0, 0.2009, 0.5314], ["S", "2a", 0, 0, 0.6011], ["S", "4d", 0, 0.1147, 0.8477], ["S", "4d", 0, 0.3072, 0.1767], ["S", "4d", 0, 0.3909, 0.5844]], "relaxed_in": "r²SCAN+rVV10", "starting_structure": "a calculated one from the Alexandria database"}, "values": {"sites": {"Ta1": {"Vzz_1e21_V_per_m2": -20.4, "asymmetry": 0.8, "isotope": "181Ta", "quadrupole_coupling_size_MHz": 1566, "highest_NQR_line_MHz": 313}, "Ta2": {"Vzz_1e21_V_per_m2": 9.76, "asymmetry": 0.17, "isotope": "181Ta", "quadrupole_coupling_size_MHz": 748, "highest_NQR_line_MHz": 160}, "Sb": {"Vzz_1e21_V_per_m2": -21.3, "asymmetry": 0.45, "Vzz_axis": "at 46° to its shortest bond (to S)", "isotope": "121Sb", "quadrupole_coupling_size_MHz": 279, "highest_NQR_line_MHz": 80.8}, "S1": {"Vzz_1e21_V_per_m2": -3.45, "asymmetry": 0.62, "isotope": "33S", "quadrupole_coupling_size_MHz": 5.79, "highest_NQR_line_MHz": 3.08}, "S2": {"Vzz_1e21_V_per_m2": -4.34, "asymmetry": 0.05, "isotope": "33S", "quadrupole_coupling_size_MHz": 7.28, "highest_NQR_line_MHz": 3.64}, "S3": {"Vzz_1e21_V_per_m2": -14.0, "asymmetry": 0.27, "isotope": "33S", "quadrupole_coupling_size_MHz": 23.6, "highest_NQR_line_MHz": 11.9}, "S4": {"Vzz_1e21_V_per_m2": 7.86, "asymmetry": 0.54, "isotope": "33S", "quadrupole_coupling_size_MHz": 13.2, "highest_NQR_line_MHz": 6.9}}}, "ground_state": {"method": "r²SCAN+rVV10", "program": "dft", "energy_above_hull_meV_per_atom": 108, "magnetic_order": "none"}, "notes_on_the_results": {"notes": ["By Löwdin's projections, Sb's p orbital along the axis of Vzz holds 0.98 electrons, and the two across it 0.78 each on average. These counts move charge from anions to cations, so they compare only between sites with like neighbours, and to about 0.03 electron. In our tests such counts followed large changes of a gradient, but not always those of about 10%.", "Where the asymmetry is near 1, Vzz's sign and axis say little.", "The remaining notes are on the crystal's structure and ground state.", "In r²SCAN+rVV10, a gap as narrow as this crystal's is often half the real one, or less."]}, "run_times": {"this_property": ["r²SCAN+rVV10 single point with electric field gradients (11 atoms, 135 k-points): 31 s on 4 vCPUs (AMD EPYC).", "r²SCAN+rVV10 single point (11 atoms, 135 k-points): 48 s on 4 vCPUs (AMD EPYC).", "Together these used 5.3 vCPU-minutes."]}}